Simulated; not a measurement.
{"property": "binding of a point defect to a dislocation", "host": "Si", "host_structure": "diamond-cubic", "dislocation": "Frank partial of interstitial type", "burgers_vector": "1/3⟨111⟩, 3.14 Å long", "line": "⟨110⟩", "fault_plane": "{111}", "form": "5/7 ring, with every atom fourfold (rings as seen along the line)", "defect": "Ni in place of Si", "series": ["Substitutes for Si, and its vacancy, at the Frank partial of interstitial type in Si, by defect", "Ni in place of Si at the dislocations of Si, by dislocation", "Substitutional Ni at the Frank partial of interstitial type in diamond-cubic elements, by host"], "definition": "The defect's energy in the perfect crystal less that at its best place found at the core, each over the same cell without it, so that a positive value means attraction. The defect is defined by the atoms added and removed, and may take any shape. The main value has the Fermi level at the middle of each method's own gap, and on each side the charge that HSE06 makes stable there, among those found. The cores' own bands keep their filling.", "cell": "A periodic cell of 624 atoms, 15.4 Å long along the line, has two straight dislocations of opposite sign, joined by a ribbon of extrinsic stacking fault. Each lies 19 Å from the nearest other, and the cell was strained to cancel its mean stress, except along the line. One dislocation takes the defect.", "method": "Plane-wave PAW DFT in our DFT code, at 0 K, with no vibrations or spin–orbit coupling. Every run has a cutoff of 330 eV (the middle of its fade, and below the program's default for many elements) and Gaussian smearing of 0.01 eV. r²SCAN relaxed the structures, at its own lattice. The values in HSE06 and a dielectric-dependent r²SCAN hybrid (8.5% exact exchange, which is 1/ε∞ in r²SCAN) are single points on those. Each supercell's energy follows our DFT code's search for lower electronic states, magnetic ones included. The reference is a perfect supercell of 576 atoms with the same length along the line. Forces are under 0.02 eV/Å, at the k-point (¼, ¼, ¼). Charged cells have Kumagai and Oba's correction, with r²SCAN's static permittivity (a mean of 11.7), and the two cells are aligned by the potential at the atoms farthest from the cores. A charge counts only where our own test finds its carriers bound to the defect, and not spread through the cell or along a core. A carrier that only a hybrid's own relaxation would trap is missed.", "search": "At the core the learned potential PET-OMat made 66 relaxations, from unlike sites and from random leaps. At each charge of the main search another learned potential relaxed 46 starts. DFT relaxed 18 structures: the lowest of those and some sites picked for their strain or bonding, and at other charges its own lowest and some with a bond opened. The perfect crystal was searched likewise, with 11 in DFT.", "known_errors": "This kind of calculation missed its small check against measurements. In Si, r²SCAN binds neutral O 44% and neutral B 90% more strongly than measured, and neutral Au 53% more weakly, though measurements average over sites. A weaker check of sites, mostly against images of nitride alloys, passed with 9 of 10: in eight cases in GaN, AlN and diamond (four from one experiment) r²SCAN puts the solute on the observed side of the core, as its size alone would, and in GaN it picks the dislocation that gathers more Al, but not the one that gathers more Mg. Binding energies in other hosts, and the charge levels, are unchecked. In 15 repeats, a cell with 1.8 times the atoms changed r²SCAN's binding by 0.025 eV (3%) on average, and by up to 0.08 eV (20%) for a charged dopant in GaAs. In 5, a longer line changed it by 0.016 eV (1%) on average. In 29 random cases, two searches from different seeds, one twice as wide and neither with exchanges of atoms, gave main values within 0.05 eV in 25. For a vacancy and an interstitial in SiC they differed by 0.6 and 0.7 eV (19 and 66%). In 6 cases the energy at some charge differed by over 0.1 eV, so the other charges and the levels are less sure. On 67 bindings in 14 semiconductors, r²SCAN in VASP differed by 0.024 eV (2%) on average, and at most by 0.18 eV (43%), for Cu in InP. That leaves out five in which VASP ended in another spin state, and those in which it gave no value. In 58 tests of r²SCAN, PBEsol and RPBE on small cells, these settings gave forces within 0.5% of those at 600 eV with the default cores.", "charge": {"at_the_core": 0, "in_the_perfect_crystal": -1}, "binding_energy_eV": {"r²SCAN": 1.72, "HSE06": 1.92, "dielectric-dependent r²SCAN hybrid": 1.75}, "agreement": "All find attraction. They span 0.20 eV, or 11% of their mean size.", "by_charge": {"+2": {"r²SCAN at the core": "leaves holes in a band", "r²SCAN in the perfect crystal": "4 Si at 2.27 Å, 0.0 μB, and metastable, as freeing carriers to a band gains 0.09 eV"}, "+1": {"r²SCAN at the core": "not calculated", "r²SCAN in the perfect crystal": "4 Si at 2.26–2.27 Å, 1.0 μB"}, "0": {"r²SCAN at the core": "4 Si at 2.22–2.32 Å, 0.0 μB", "r²SCAN in the perfect crystal": "4 Si at 2.23–2.26 Å, 0.0 μB", "binding_eV": {"r²SCAN": 1.69, "HSE06": 1.92}}, "−1": {"r²SCAN at the core": "5 Si at 2.22–2.52 Å, 1.0 μB", "r²SCAN in the perfect crystal": "4 Si at 2.25 Å, 3.0 μB", "binding_eV": {"r²SCAN": 1.71, "HSE06": 1.84}}, "−2": {"r²SCAN at the core": "5 Si at 2.19–2.48 Å, 0.0 μB, but not stable while the clean core is neutral, so the core itself may hold these carriers", "r²SCAN in the perfect crystal": "4 Si at 2.22–2.23 Å, 2.0 μB, and metastable, as freeing carriers to a band gains 0.14 eV"}}, "charge_levels": {"about": "Transitions between the charges that count, in eV above the perfect crystal's valence edge, so with no shallow, hydrogen-like ones. HSE06 has only the charges that r²SCAN makes stable in or near its gap, at the core or in the crystal. The core's are given only within the window in which the clean core stays neutral, as judged by the clean array's bands and by opening a bond to trap two carriers.", "r²SCAN": {"crystal's_gap": 0.77, "in_the_perfect_crystal": {"+1/0": 0.09, "0/−1": 0.42}, "window": [0.16, 0.42], "at_the_core": "none found", "binding_eV_with_the_Fermi_level_at_the_window's_ends": [1.69, 1.71]}, "HSE06": {"crystal's_gap": 1.15, "in_the_perfect_crystal": {"+1/0": 0.12, "0/−1": 0.57, "−1/−2": 1.09}, "window": [0.19, 0.8], "at_the_core": {"0/−1": 0.66}, "binding_eV_with_the_Fermi_level_at_the_window's_ends": [1.92, 1.84]}}, "by_place": {"about": "r²SCAN's binding at each unlike place that it relaxed, with the charge 0 there and in the perfect crystal. It leaves out 1 where the defect didn't hold that charge or the other dislocation changed, which may be lower.", "columns": ["x from the core's middle (Å)", "y", "the clean site's volume (% over the crystal's)", "nearest atoms", "binding (eV)"], "rows": [[0.4, 1.1, -3.9, "4 Si at 2.22–2.32 Å", 1.69], [-0.4, -0.4, -2.9, "6 Si at 2.24–2.39 Å", 1.65], [-0.3, -0.4, -2.9, "5 Si at 2.23–2.43 Å", 1.57], [2.6, 0.9, -11.9, "4 Si at 2.14–2.22 Å", 1.18], [-2.7, 2.3, 10.2, "4 Si at 2.29–2.43 Å", 0.55], [8.2, 10.2, 0.0, "4 Si at 2.24–2.27 Å, with 2 μB, for 0 in the crystal", 0.1, "between the dislocations"]]}, "structures_in_r²SCAN": {"about": "Of the main states. Atoms are given in Å from the guest, with z along the line, and at the core y normal to {111}. The crystal's nearest neighbours are 2.36 Å apart. A Löwdin charge depends on its basis, and suits only a comparison of the two places.", "clean_core": {"period_ang": 3.85, "in_7.70_ang_of_line": {"rings_of_3_4_5_or_7_atoms": {"5": 4, "7": 6}, "atoms_without_their_four_usual_neighbours": {}}, "shortest_and_longest_bonds_ang": {"Si–Si": [2.26, 2.54]}, "least_and_greatest_bond_angle_deg": [86, 133]}, "at_the_core": {"ang_from_the_core's_middle": 1.1, "side": "level with its middle", "clean_site's_Voronoi_volume_percent_over_the_crystal's": -3.9, "clean_site's_neighbours": {"Si": 4}, "electron's_potential_energy_at_the_clean_site_over_the_far_atoms'_eV": 0.23, "nearest_atoms": "4 Si at 2.22–2.32 Å", "ang_off_its_site": 0.39, "host_atoms_that_moved_over_0.3_bonds": 0, "Lowdin_charge_e": 0.55, "moment_added_to_the_cell_muB": 0.0, "atoms": ["Ni 0.00 0.00 0.00", "Si 0.29 2.07 0.74", "Si 2.17 -0.23 0.44", "Si -0.10 -1.21 1.89", "Si -0.30 -1.47 -1.77", "Si -1.02 2.39 -1.24", "Si -2.17 -2.10 1.04", "Si 2.53 -2.53 0.40", "Si -3.19 1.25 -1.14", "Si -3.33 -1.22 -0.92", "Si 0.23 -0.23 -3.67", "Si 3.37 0.42 -1.46", "Si 1.39 -3.10 -1.54", "Si -1.09 2.65 2.56", "Si 0.11 2.07 -3.28", "Si 0.34 -0.10 4.02", "Si 1.38 -3.05 2.34", "Si 2.28 3.33 0.62", "Si 3.48 0.44 2.26", "Si -2.28 -2.26 -2.76"]}, "in_the_perfect_crystal": {"nearest_atoms": "4 Si at 2.25 Å", "ang_off_its_site": 0.0, "host_atoms_that_moved_over_0.3_bonds": 0, "Lowdin_charge_e": 0.61, "moment_added_to_the_cell_muB": 3.0, "guest's_Hirshfeld_moment_muB": 1.0, "charge_correction_eV": 0.07, "atoms": ["Ni 0.00 0.00 0.00", "Si 0.00 2.25 0.00", "Si 1.06 -0.75 -1.84", "Si 1.06 -0.75 1.84", "Si -2.12 -0.75 0.00", "Si -1.10 3.12 -1.90", "Si 3.30 -0.01 -1.92", "Si -3.31 -0.01 -1.90", "Si 3.30 -0.01 1.92", "Si -1.10 3.13 1.90", "Si -3.31 -0.01 1.90", "Si 2.19 3.13 0.00", "Si 1.11 -3.11 -1.92", "Si 1.11 -3.11 1.92", "Si 0.01 -0.01 3.82", "Si -2.22 -3.11 0.00", "Si 0.01 -0.01 -3.82"]}}, "run_times": ["r²SCAN relaxation of the host alone in the dipole's cell, with a search for lower electronic states, in our DFT code (624 atoms): 403 s on 32 vCPUs (AMD EPYC).", "a search of a defect's sites and shapes, with the learned potential PET-OMat, 2 runs (576 to 624 atoms): 108 to 152 s each on 16 vCPUs (AMD EPYC).", "r²SCAN relaxation of the defect in the dipole's cell, with a search for lower electronic states, in our DFT code, 18 runs (624 atoms): 57 to 106 s each on one H100.", "relaxations with a learned potential, and not DFT, 9 runs (576 to 624 atoms): 5 to 13 s each on one shared H100.", "HSE06 single point of the defect in the dipole's cell, with a search for lower electronic states, in our DFT code, 3 runs (624 atoms): 79 to 85 s each on one H100.", "HSE06 single point of the host alone in the dipole's cell, with a search for lower electronic states, in our DFT code (624 atoms): 51 s on one H200.", "r²SCAN relaxation of carriers that the clean core traps, in the dipole's cell, with a search for lower electronic states, in our DFT code, 2 runs (624 atoms): 420 to 443 s each on 32 vCPUs (AMD EPYC).", "dielectric-dependent r²SCAN hybrid single point of the defect in the dipole's cell, with a search for lower electronic states, in our DFT code (624 atoms): 94 s on one H100.", "dielectric-dependent r²SCAN hybrid single point of the host alone in the dipole's cell, with a search for lower electronic states, in our DFT code (624 atoms): 70 s on one H100.", "r²SCAN relaxation of the host alone in the perfect supercell, with a search for lower electronic states, in our DFT code (576 atoms): 321 s on 32 vCPUs (AMD EPYC).", "r²SCAN relaxation of the defect in the perfect supercell, with a search for lower electronic states, in our DFT code, 11 runs (576 atoms): 51 to 112 s each on one H100.", "HSE06 single point of the defect in the perfect supercell, with a search for lower electronic states, in our DFT code, 5 runs (576 atoms): 77 to 140 s each on one H100.", "HSE06 single point of the host alone in the perfect supercell, with a search for lower electronic states, in our DFT code (576 atoms): 47 s on one H100.", "dielectric-dependent r²SCAN hybrid single point of the defect in the perfect supercell, with a search for lower electronic states, in our DFT code (576 atoms): 77 s on one H100.", "dielectric-dependent r²SCAN hybrid single point of the host alone in the perfect supercell, with a search for lower electronic states, in our DFT code (576 atoms): 56 s on one H200."]}